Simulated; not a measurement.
{"formula": "Pd6AuZn2", "space_group": "P4_2/mnm", "property": "orbital make-up of the electronic states", "method": {"name": "r²SCAN, with Löwdin's projections of the states", "program": "our DFT code", "known_error": "In our tests on 61 crystals, our DFT code and VASP agreed within 0.05 eV on a centre and 1 point on a share nine times in ten, but another choice of orbitals often changes a share by 10 to 60% of itself, and typically moves a centre by 0.1 eV, or by 0.3 for an early metal's d and 0.7 for a metal's p."}, "notes": ["Our DFT code projects the states on free atoms' orbitals, made orthogonal by Löwdin's method, and our own script averages over energy, so counts and shares are approximate.", "A shell's centre is the mean energy of the middle 80% of its filled states, over all its element's atoms, and its marks are the means around their 10% and 90% points. Its count includes its share of the bonds, so a formally empty shell has one too.", "In our tests against measurement (in arXiv:1505.05245 and arXiv:2007.11150), r²SCAN put the d states of Zn and Cd 1.6 to 3.2 eV too high.", "Energies are from the Fermi level, and states are counted down to −12 eV, or −17 for Zn 3d. A shell may have gaps between its marks, so its centre is a mean and needn't be a level. Weight in a distant band can pull a mark far out, and the centre too.", "Densities of states are of both spins, and are converged to about 5%, except beside narrow peaks and in dips. Those at the Fermi level are averaged over about 0.1 eV, so beside a steep edge they take in its tail.", "The rest of the states lies in shells that aren't named, such as most elements' outer s, or in no orbital, as between the atoms. Most metals' empty p shells aren't projected on, so their neighbours' counts and shares take in part of that weight.", "These states are calculated without spin–orbit coupling, which would split Au 5d."], "structure": {"cell": {"a": 8.207, "c": 3.972}, "sites": [["Pd", "4f", 0.3371, 0.3371, 0], ["Pd", "8i", 0.0023, 0.3331, 0], ["Au", "2a", 0, 0, 0], ["Zn", "4g", 0.3245, 0.6755, 0]], "relaxed_in": "r²SCAN", "starting_structure": "a calculated one from the Alexandria database"}, "values": {"filled_shells": {"Pd 4d": {"electrons_per_atom": 9.5, "centre_eV": -2.47, "lower_mark_eV": -4.6, "upper_mark_eV": -0.7}, "Au 5d": {"electrons_per_atom": 9.7, "centre_eV": -4.41, "lower_mark_eV": -5.8, "upper_mark_eV": -1.7}, "Zn 3d": {"electrons_per_atom": 10.0, "centre_eV": -7.02, "lower_mark_eV": -7.2, "upper_mark_eV": -6.4}}, "states_at_the_fermi_level_per_eV_per_atom": 0.48, "mean_states_per_eV_per_atom_in_ranges_from_the_fermi_level": {"−1.5 to 0 eV": 1.36, "−0.3 to 0 eV": 0.72, "0 to 0.3 eV": 0.28, "0 to 1.5 eV": 0.31}, "shares_at_the_fermi_level_percent": {"Pd 4d": 81, "Au 5d": 2, "the rest": 16}, "states_at_the_fermi_level_per_eV_per_atom_of_its_element": {"Pd 4d": 0.59, "Au 5d": 0.1, "Zn 3d": 0.004}}, "ground_state": {"method": "r²SCAN", "program": "our DFT code", "energy_above_hull_meV_per_atom": 24, "magnetic_order": "none"}, "notes_on_the_results": {"notes": ["Within 1.5 eV of the Fermi level the density of states, per eV and atom and averaged over about 0.1 eV, is highest (1.86) at −0.65 eV. Within 1.5 eV of the Fermi level it is lowest (0.25) at the upper end of that range."]}, "run_times": {"this_property": ["Our DFT code, r²SCAN single point with density of states (18 atoms, 225 k-points, 1,088-point k-mesh for the density of states): 38 s on 16 vCPUs (AMD EPYC)."]}}